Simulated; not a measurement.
{"formula": "BaMg(CO3)2", "space_group": "R-3c", "property": "point defect", "of": {"defect": "Mg vacancy"}, "method": {"name": "r²SCAN supercell at one k-point, searched from several starting structures in PBEsol, corrected for its size, and set against HSE06's band edges", "program": "VASP 6.6.1, with our DFT code for the band edges and the permittivity, and pydefect 0.10.1 for the correction"}, "notes": ["Charges from +2 to −2 were calculated, in a supercell of 80 atoms whose images lie 10.0 Å apart. There, at one mean-value k-point, away from Γ, VASP relaxed 20 defect structures with PBEsol, and then, with r²SCAN, the best at each charge that the defect held. A relaxation stops, often at its first step in the second functional, once it is predicted to gain under 4 meV more in the first or 8 meV in the second, and that gain is counted. One that runs out of steps may have up to 50 meV left. The size correction (after Kumagai and Oba) uses a static permittivity of 8.6 to 13.8 by axis.", "The remaining notes are on the crystal's structure and ground state.", "The gap in r²SCAN is typically 20 to 30% too narrow, by our tests."], "caution": "Some of these results are doubtful; see the notes after them.", "structure": {"cell": {"a": 5.025, "c": 33.491}, "sites": [["Ba", "6a", 0, 0, 0.25], ["Mg", "6b", 0, 0, 0], ["C", "12c", 0, 0, 0.1306], ["O", "36f", 0.0418, 0.482, 0.2962]], "relaxed_in": "r²SCAN", "starting_structure": "a calculated one from the Materials Project"}, "values": {"stable_charges": null, "transition_levels": null, "formation_energy_with_fermi_level_at_valence_band_top_eV": null, "formation_energy_with_fermi_level_in_mid_gap_eV": null}, "ground_state": {"method": "r²SCAN", "program": "our DFT code", "energy_above_hull_meV_per_atom": 1, "magnetic_order": "none"}, "notes_on_the_results": {"notes": ["The band edges are HSE06's, by our DFT code, 6.3 eV apart. Aligned by the mean electrostatic potential, HSE06's valence-band top lies 0.90 eV below r²SCAN's, and its conduction-band bottom 0.44 eV above r²SCAN's, whose gap is 4.94 eV with the supercell's settings. Unless it is said below, a deep level stays put while those edges move, so its depth changes by that edge's shift.", "The defect's levels aren't settled, since at a charge of +2 the whole cell rearranged. Started from the same rearrangement, the perfect supercell gains nothing that matters in PBEsol, so the rearrangement is the defect's own, and reaches too far for this cell.", "The study goes on without counting those runs of the defect, so none of the numbers below is settled. As the Fermi level rises through the gap, the defect's charge goes from 0 to −1, then −2. (0/−1) isn't settled: at a charge of 0, a further hole may well be held like the one before it, but this method can't show by how much. (−1/−2) lies 1.84 eV above the valence-band top and 4.44 eV below the conduction-band bottom: its hole traps itself on a single O (one with 2 Ba and 1 C neighbours). That comes from the closed shell's own orbital, counted from the band edge, which avoids the self-interaction that spreads such a carrier. This level moves with that edge, so HSE06's shift is no part of its depth. It isn't known whether the defect can turn positive.", "At a charge of −2, its 6 nearest O (at first 2.06 Å away) move about 0.25 Å outwards. At a charge of −1 the defect has the trapped hole. 63% of its orbital is on one O, with 33% in all on two more O nearby. The first O's bond to C, of 1.26 Å, lengthens by 0.02 Å, and its 2 bonds to Ba, of 2.70 to 2.74 Å, lengthen by between 0.33 and 0.77 Å. The O moves 0.79 Å relative to those neighbours.", "Formation energy, not settled: −0.08 eV with the Fermi level in mid-gap (4.12 eV or less at the valence-band top and −6.36 eV at the conduction-band bottom), under the conditions of growth that favour the defect most, with a chemical potential, counted from the element at 0 K, of −5.86 eV for Mg, in equilibrium with O₂ gas at 1000 K and 1 bar, solid MgCO₃ from the Materials Project and solid CO₂ from the Materials Project. Under the conditions that favour it least, it costs 2.47 eV more. Where the energy is below zero, the defect would form until it had moved the Fermi level.", "At a charge of −1 the defect can capture an electron from the conduction-band bottom, which frees 4.44 eV. Its luminescence isn't settled, since its levels aren't, so these numbers are only for information. The atoms then move, by 6.4 amu^½ Å in mass-weighted distance, and give 1.61 eV to phonons, so the emission peaks at 2.83 eV. Of that relaxation, 0.52 eV is the correction for the cell's size, mostly for the ions' polarisation beyond it. The motion and its forces are only those within the cell. By the forces that set off that motion, the phonons' mean energy is 82 meV, and so the Huang–Rhys factor is 20. That makes the band 0.85 eV wide at half its height in the cold, and 0.89 eV at 300 K. The two states' parabolas cross 1.2 eV up, which is the classical barrier to capture without light. Any error in HSE06's gap passes into these energies.", "At a charge of +2 at least one starting structure didn't settle, or rearranged the whole cell, and is left out. At a charge of 0 or above, the vacancy's holes can bond the anions around it in many ways. So further starting structures brought those anions together, or moved one towards the empty site. The most promising new structures, if any, were also relaxed in r²SCAN, and count where it finds them clearly lower. A still lower one isn't ruled out.", "These further numbers aren't settled. States at a charge of +2, +1 and 0 aren't counted, since this method can't put a further, loosely held hole on the same footing as the trapped first one. A state at a charge of +2 isn't counted, since the whole cell rearranged. If they are counted, then by r²SCAN's own states, at +2, +1, 0, −1 and −2, without the trapped one, (+2/+1) lies 0.57 eV above the valence-band top, (+1/0) lies 0.84 eV above the valence-band top, (0/−1) lies 0.94 eV above the valence-band top and the uncounted state at a charge of +2 misses being stable by 1.29 eV."], "on_the_method": {"known_error": "This sort of defect wasn't checked systematically, but donors' levels deeper than 0.1 eV were 0.4 eV from measured ones on average, and anion vacancies' 0.6 eV; formation energies were 0.5 eV off for Schottky and Frenkel pairs, nearly all in halides, and a like calculation of neutral oxygen vacancies was 0.8 eV off."}}, "run_times": {"this_property": ["Our DFT code, r²SCAN single point (20 atoms, 49 k-points): 8 s on 4 vCPUs (AMD EPYC).", "Our DFT code, HSE06 single point (20 atoms, 25 k-points): 23 s on 16 vCPUs (AMD EPYC).", "Our DFT code, r²SCAN single point with band energies (20 atoms, 100 k-points, bands at 4 k-points): 11 s on 4 vCPUs (AMD EPYC).", "Our DFT code, r²SCAN DFPT Γ-point phonons, permittivity and Born charges with their ground state (20 atoms, 49 k-points, further k-points of its own for the field's response): 29 s on 16 vCPUs (AMD EPYC).", "pydefect, finite-size charge corrections, 25 runs: 2 to 6 s each on 4 vCPUs, summing to 71 s.", "Its runs, timed or not, include those on the perfect crystal, and any on an element, but not those behind its hull of competing phases."]}}